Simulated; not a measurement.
{"formula": "MgNi6Al8", "space_group": "R-3", "property": "optical response and colour of a metal", "method": {"name": "r²SCAN", "program": "dft", "known_error": "In our tests on 21 metals, its reflectance near 633 nm missed the measured one by 4 percentage points in the median, but by 19 to 28 in copper, TiN and AuAl₂, and in an earlier test by 38 in VN."}, "notes": ["The spectrum is that of independent particles, without local fields or spin–orbit coupling. The free electrons' damping isn't calculated, but taken as 0.1 eV. The transitions between bands are smeared by 0.1 eV, and their lifetimes, which would smooth peaks and dips, are left out.", "A reflectance is a flat surface's at normal incidence, and the colour is that of its mirror reflection in daylight. They and ε are means over polarisations. The film is free-standing and has that mean ε, and the sunlight is AM1.5G. The sphere is far smaller than the wavelength, and a value for a range is a mean over photon energy. The dip is the lowest clear local minimum from 390 to 750 nm, and its place is only rough.", "The lowest plasmon is taken as the first energy at which ε₁ rises through zero with an ε₂ under 2, or under 5 if that zero is sharp. The strongest peak of energy loss can lie far higher. Over 8 eV ε₁ often grazes zero, so the plasmon can be many eV wide, and another zero could have counted. Its energy hasn't been tested against measurement."], "values": {"unscreened_plasma_energy_of_free_electrons_eV": 4.93, "least_unscreened_plasma_energy_over_polarisations_eV": 4.36, "polarisation_of_plasmon_and_onset": "across c", "lowest_plasmon_eV": 16.8, "interband_onset_eV": null, "reflectance_percent": {"450 nm": 38, "550 nm": 43, "633 nm": 45, "650 nm": 46}, "permittivity_at_633_nm": {"ε1": 0.5, "ε2": 11}, "dip_in_reflectance": {"wavelength_nm": 440, "reflectance_percent": 37}, "interband_ε2": {"0.5 eV": 29, "0.75 eV": 25, "1 eV": 14, "1.25 eV": 17, "1.5 eV": 13, "2 eV": 11, "3 eV": 11, "5 eV": 9.3}, "colour_CIELAB": {"L*": 72, "a*": -2, "b*": 6, "C*": 6}, "sunlight_absorbed_by_an_opaque_piece_percent": 45, "daylight_through_a_10_nm_film_percent": 36, "width_of_hyperbolic_range_eV": 0.0, "absorption_of_a_small_sphere_in_water_um2_per_um3": {"400 to 700 nm": 18, "700 to 1350 nm": 8.4}, "mean_interband_ε2_from_800_to_2500_nm": 19}, "structure": {"cell": {"a": 7.009, "c": 14.601}, "sites": [["Mg", "3a", 0, 0, 0], ["Ni", "18f", 0.0002, 0.3408, 0.9506], ["Al", "6c", 0, 0, 0.3338], ["Al", "18f", -0.0003, 0.3325, 0.7841]], "relaxed_in": "r²SCAN", "starting_structure": "a calculated one from the Alexandria database"}, "ground_state": {"method": "r²SCAN", "program": "dft", "energy_above_hull_meV_per_atom": 53, "magnetic_order": "none"}, "notes_on_the_results": {"notes": ["The free electrons' plasma energy is 4.93 eV (5.2 across c and 4.4 along c). The plasmon is given for light polarised across c, where the crystal conducts best. That polarisation's ε₁ first rises through zero at 2.08 eV, but with an ε₂ of 11 that is too damped to count as a plasmon. The lowest zero that is sharp, or has little loss, is the plasmon at 16.80 eV.", "Up to 8 eV, the mean ε₂ of the transitions between bands has a local peak of 16 at 3.5 eV. For light polarised across c, the ε₂ of the transitions between bands is already over 1 at 0.3 eV, the lowest energy that is looked at, so no onset is given. A clear window, in which it stays under 1 just above the plasmon, is looked for only where the plasmon lies under 5 eV.", "At 633 nm, by axis, ε is −1.6 + 11i across c and 4.7 + 12i along c. Depending on the polarisation, it reflects 47% across c and 40% along c, a contrast of 7 points.", "Between 0.5 and 5 eV, a small sphere of it in water absorbs with its most prominent peak at 2.60 eV, where its cross-section for each volume is 21 μm² per μm³ and ε is 1.5 + 9.4i for the polarisation that absorbs most. By 5 eV that cross-section has risen further, to 57. The sphere's plasmon needs ε₁ near −3.5 and a small ε₂.", "From 3.56 eV to 4.06 eV, ε₁ is negative for one polarisation and positive for another, and that is the widest of several such stretches. But to count as hyperbolic it has to be larger in size than ε₂ in both, and no such range is 0.05 eV wide. Within that stretch it comes nearest at 3.63 eV, where ε is 1.3 + 13i across c and −1.9 + 18i along c."]}, "run_times": {"this_property": ["r²SCAN single point with independent-particle optics (15 atoms, 7×7×7 k-mesh, 168 bands, k·p interpolation between the k-points): 50 s on 16 vCPUs (AMD EPYC)."]}}